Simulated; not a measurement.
{"formula": "ZrNb3Rh6", "space_group": "P2_1/m", "property": "plasma frequency and Fermi velocity", "method": {"name": "r²SCAN", "program": "The DFT code and BoltzTraP2 26.3.1", "known_error": "In our tests on 28 metals, its plasma frequencies missed the measured ones by 13% in the median and were mostly too high, most of all in the magnets Fe and FeSn, at 1.7 and 2.6 times the measured."}, "notes": ["BoltzTraP2 interpolated the bands from 1332 irreducible k-points. The sums over the Fermi surface are at 300 K, without spin–orbit coupling. The plasma frequency is Drude's, unscreened. All electrons are taken to have one mean free path λ, which isn't calculated. Correlations that make electrons heavier are left out."], "structure": {"cell": {"a": 8.637, "b": 3.98, "c": 9.062, "beta": 92.06}, "sites": [["Zr", "2e", 0.059, 0.25, 0.3761], ["Nb", "2e", 0.2474, 0.25, 0.021], ["Nb", "2e", 0.4407, 0.25, 0.592], ["Nb", "2e", 0.6538, 0.25, 0.2052], ["Rh", "2e", 0.1493, 0.25, 0.7053], ["Rh", "2e", 0.361, 0.25, 0.2975], ["Rh", "2e", 0.542, 0.25, 0.8994], ["Rh", "2e", 0.7542, 0.25, 0.5063], ["Rh", "2e", 0.843, 0.25, 0.8077], ["Rh", "2e", 0.9399, 0.25, 0.0935]], "relaxed_in": "r²SCAN", "starting_structure": "a calculated one from the Alexandria database"}, "values": {"plasma_frequency_eV": 3.05, "rms_fermi_velocity_1e5_m_per_s": 2.89, "resistivity_times_mean_free_path_1e-16_ohm_m2": 17.3, "lowest_plasma_frequency_eV": 2.43, "highest_plasma_frequency_eV": 3.68, "resistivity_times_mean_free_path_along_best_axis_1e-16_ohm_m2": 12.3, "resistivity_times_mean_free_path_along_worst_axis_1e-16_ohm_m2": 26.1}, "ground_state": {"method": "r²SCAN", "program": "dft", "energy_above_hull_meV_per_atom": 35, "magnetic_order": "none"}, "notes_on_the_results": {"notes": ["The plasma frequency is 3.68 eV along b, 2.90 at 17° from c and 2.43 at 17° from the normal to the bc plane, with a root mean square of 3.05. On their own k-mesh, these sums have 0.66 states per eV and atom at the Fermi level.", "The resistivity times λ is 12.3 × 10⁻¹⁶ Ω m² along b, 18.7 at 18° from c and 26.1 at 18° from the normal to the bc plane, with a harmonic mean of 17.3."]}, "run_times": {"this_property": ["r²SCAN single point with band energies, 9 runs (20 atoms, 150 k-points): from 27 s (bands at 72 k-points) to 2.4 min (bands at 320 k-points) on 16 vCPUs, summing to 11 min.", "BoltzTraP2, band interpolation and Boltzmann transport, 4 runs (20 atoms, 14 bands): from 3 s (72 irreducible k-points) to 8 s (1,332 irreducible k-points) on 4 vCPUs (Intel Xeon), summing to 19 s.", "Together these used 2.9 vCPU-hours."]}}